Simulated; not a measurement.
{"formula": "RbNaScF5", "space_group": "C2/c", "property": "electric field gradients and quadrupole couplings", "method": {"name": "r²SCAN", "program": "dft", "known_error": "In our tests on 74 crystals, 83 quadrupole couplings of various elements lay typically 10% from the measured ones, and within 25% four times in five, though small ones can be far off."}, "notes": ["The gradients are for atoms at rest. Vzz is the tensor's principal value of largest size. A coupling is the size of eQVzz/h, for the isotope's tabulated quadrupole moment Q (Stone, IAEA, INDC(NDS)-0833, 2021). A site's number counts its element's sites in the structure's order.", "The remaining notes are on the crystal's structure and ground state.", "The gap of a halide in r²SCAN is typically 25 to 35% too narrow, by our tests."], "caution": "Some of these results are doubtful; see the notes after them.", "structure": {"cell": {"a": 7.056, "b": 10.36, "c": 7.885, "beta": 108.12}, "sites": [["Rb", "4e", 0, 0.334, 0.25], ["Na", "4e", 0, 0.681, 0.25], ["Sc", "4a", 0, 0, 0], ["F", "4e", 0, 0.0535, 0.25], ["F", "8f", 0.086, 0.1806, 0.5797], ["F", "8f", 0.2128, 0.4464, 0.9369]], "relaxed_in": "r²SCAN", "starting_structure": "a calculated one from the Alexandria database"}, "values": {"sites": {"Rb": {"Vzz_1e21_V_per_m2": 5.39, "asymmetry": 0.81, "isotope": "87Rb", "quadrupole_coupling_size_MHz": 17.4, "highest_NQR_line_MHz": 9.6}, "Na": {"Vzz_1e21_V_per_m2": 1.06, "asymmetry": 0.1, "Vzz_axis": "at 58° to its shortest bond (to F)", "isotope": "23Na", "quadrupole_coupling_size_MHz": 2.68, "highest_NQR_line_MHz": 1.34}, "Sc": {"Vzz_1e21_V_per_m2": 2.82, "asymmetry": 0.04, "isotope": "45Sc", "quadrupole_coupling_size_MHz": 15.0, "highest_NQR_line_MHz": 3.21}, "F1": {"Vzz_1e21_V_per_m2": 4.49, "asymmetry": 0.28}, "F2": {"Vzz_1e21_V_per_m2": 2.45, "asymmetry": 0.36}, "F3": {"Vzz_1e21_V_per_m2": 2.32, "asymmetry": 0.29}}}, "ground_state": {"method": "r²SCAN", "program": "dft", "energy_above_hull_meV_per_atom": 48, "magnetic_order": "none"}, "notes_on_the_results": {"notes": ["Where the asymmetry is near 1, Vzz's sign and axis say little."]}, "run_times": {"this_property": ["r²SCAN single point with electric field gradients (16 atoms, 180 k-points): 7 s on 16 vCPUs (Intel Xeon)."]}}